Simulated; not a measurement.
{"formula": "CsLu7S11", "space_group": "Cmce", "property": "relaxed structure and ground state", "method": {"name": "RPBE", "program": "dft", "in_general": "The crystal is relaxed with density functional theory in a plane-wave PAW code, using RPBE, a GGA functional, with spin. DFT starts from a learned potential's guess (PET-MAD or PET-OMat) where that lies near the starting structure, and from the starting structure too where the guess goes far. A few collinear magnetic orders are tried wherever a moment survives, and the relaxation keeps the starting symmetry unless such an order lowers it. All this is at 0 K, for perfectly ordered crystals, without zero-point energy, spin–orbit coupling, a Hubbard U or long-range dispersion forces."}, "values": {"volume_Å3_per_atom": 26.71, "density_g_per_cm3": 5.6, "formation_energy_eV_per_atom": -1.944, "band_gap_eV": 2.15, "least_direct_gap_eV": 2.2, "magnetic_order": "none"}, "structure": {"cell": {"a": 15.632, "b": 13.58, "c": 19.122}, "sites": [["Cs", "8f", 0, 0.0896, 0.0956], ["Lu", "8c", 0.25, 0.25, 0], ["Lu", "8d", 0.3776, 0, 0], ["Lu", "8f", 0, 0.0953, 0.6759], ["Lu", "16g", 0.1276, 0.175, 0.3263], ["Lu", "16g", 0.2458, 0.0797, 0.8411], ["S", "8e", 0.25, 0.2635, 0.25], ["S", "8f", 0, 0.0724, 0.4086], ["S", "8f", 0, 0.2402, 0.249], ["S", "16g", 0.1268, 0.1595, 0.5824], ["S", "16g", 0.1323, 0.1736, 0.9153], ["S", "16g", 0.1303, 0.0028, 0.7444], ["S", "16g", 0.2408, 0.0859, 0.4177]], "relaxed_in": "RPBE", "starting_structure": "a measured one from the Crystallography Open Database", "before_relaxation": {"space_group": "Cmce", "cell": {"a": 15.228, "b": 13.357, "c": 18.777}, "sites": [["Cs", "8f", 0, 0.0896, 0.0911], ["Lu", "8c", 0.25, 0.25, 0], ["Lu", "8d", 0.3768, 0, 0], ["Lu", "8f", 0, 0.0969, 0.6758], ["Lu", "16g", 0.1271, 0.1743, 0.3265], ["Lu", "16g", 0.2432, 0.0795, 0.8411], ["S", "8e", 0.25, 0.2638, 0.25], ["S", "8f", 0, 0.0742, 0.4089], ["S", "8f", 0, 0.2363, 0.246], ["S", "16g", 0.1264, 0.1603, 0.5821], ["S", "16g", 0.1277, 0.1727, 0.9165], ["S", "16g", 0.1295, 0.0023, 0.7449], ["S", "16g", 0.2438, 0.0862, 0.4177]]}}, "measured": ["Measured at an unlisted temperature: a = 15.228 Å, b = 13.357 Å and c = 18.777 Å (Lin et al., Inorganic Chemistry, 2012; COD 4328906). The relaxed volume is 6.3% larger. In the measured cell, the relaxed fractional coordinates put every atom within 0.09 Å of its measured place. One Cs atom's nearest Cs in the measured crystal lies at 4.18 Å, and in the relaxed one those two lie 4.39 Å apart. Either the calculation or the measurement may be at fault, since published coordinates are often much less sure than the cell."], "notes_on_the_results": {"notes": ["Relaxed CsLu₇S₁₁: space group Cmce, 76 atoms in the primitive cell, 26.71 Å³ per atom, 5.60 g/cm³", "Neighbours: Cs has 11 S at 3.58 to 4.18 Å. Lu1, Lu2 and Lu4 have 6 S at 2.64 to 2.90 Å [LuS₆ octahedron, angles 82 to 97°]. Lu3 has 6 S at 2.64 to 2.81 Å [LuS₆ octahedron, angles 83 to 98°]. Lu5 has 6 S at 2.61 to 2.79 Å [LuS₆ octahedron, angles 83 to 99°]. S1 has 4 Lu (2 at 2.69 and 2 at 2.75 Å). S2 has 5 Lu (2 at 2.77, 1 at 2.79 and 2 at 2.90 Å). S3 has 3 Lu at 2.64 Å and 1 Cs at 3.58 Å. S4 and S6 have 4 Lu at 2.68 to 2.81 Å and 1 Cs at 3.88 to 3.95 Å. S5 has 3 Lu (1 at 2.61, 1 at 2.66 and 1 at 2.67 Å) and 2 Cs at 4.13 and 4.18 Å. S7 has 4 Lu at 2.69 to 2.77 Å and 1 Cs at 4.06 Å. The shortest Lu–Lu distance is 3.48 Å.", "Formation energy: −1.944 eV per atom, from bcc Cs (space group Im-3m), hcp Lu (space group P6_3/mmc) and orthorhombic S₈ (space group Fddd).", "Magnetism: no moments survive from a start with parallel spins.", "Band gap (RPBE): 2.15 eV, indirect, from Γ to the zone-boundary point k = (1, 0, 0). The least direct gap is 2.20 eV, at the zone-boundary point k = (1, 0, 0). Here k is in the reciprocal axes of the conventional cell."]}, "run_times": {"this_calculation": ["The learned potential PET-MAD, first guess at the structure, which DFT may not use (76 atoms): 10 s on 4 vCPUs (Intel Xeon).", "RPBE single point, 2 runs (76 atoms): 34 s (18 k-points) and 48 s (8 k-points, spin-polarised) on 16 vCPUs.", "RPBE relaxation (76 atoms, 8 k-points, 5 steps): 50 s on 16 vCPUs (Intel Xeon).", "RPBE single point with band energies, 2 runs (76 atoms, 8 k-points): 47 s (bands at 8 k-points) and 60 s (bands at 13 k-points) on 16 vCPUs (Intel Xeon).", "Together these used 64 vCPU-minutes."]}}